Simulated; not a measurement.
{"formula": "BiMgZnO4", "space_group": "Imma", "property": "electric field gradients and quadrupole couplings", "method": {"name": "r²SCAN", "program": "dft", "known_error": "In our tests on 74 crystals, none a known magnet or with a U, 83 quadrupole couplings lay typically 10% from the measured ones, but small ones can be far off, and in four salts with nearly degenerate d orbitals Fe's Mössbauer splittings were mostly 1.6 to 3 times too large."}, "notes": ["The gradients are for atoms at rest. Vzz is the tensor's principal value of largest size. A coupling is the size of eQVzz/h, for the isotope's tabulated quadrupole moment Q (Stone, IAEA, INDC(NDS)-0833, 2021, and for Bi arXiv:2503.19488). A site's number counts its element's sites in the structure's order. The gradients are calculated with harder PAW data than usual, which can change the gradients at elements other than Bi by about a tenth.", "Spin–orbit coupling is left out, which can move the gradients at and beside Bi. In our tests it moved some heavy elements' by next to nothing, and Bi's in Bi₂Se₃ by over half.", "The gradients are those of the magnetic state, whose order, uneven filling of the orbitals or slight distortion can give a site a gradient or an asymmetry that the structure's symmetry forbids. Where it makes a site's atoms differ, the largest is given. An NQR line leaves out the hyperfine field of that order, which would split it.", "The remaining notes are on the crystal's structure and ground state.", "The gap of an oxide of Zn, Cd, In or tetravalent Sn in r²SCAN is often half the real one.", "r²SCAN can choose the wrong magnetic order, or give one to a crystal that really has none."], "caution": "Some of these results are doubtful; see the notes after them.", "values": {"sites": {"Bi": {"Vzz_1e21_V_per_m2": -21.7, "asymmetry": 0.47, "Vzz_axis": "towards a neighbouring O", "isotope": "209Bi", "quadrupole_coupling_size_MHz": 221, "highest_NQR_line_MHz": 36.3}, "Mg": {"Vzz_1e21_V_per_m2": -0.38, "asymmetry": 0.78, "isotope": "25Mg", "quadrupole_coupling_size_MHz": 1.85, "highest_NQR_line_MHz": 0.507}, "Zn": {"Vzz_1e21_V_per_m2": -1.33, "asymmetry": 0.17, "isotope": "67Zn", "quadrupole_coupling_size_MHz": 3.92, "highest_NQR_line_MHz": 1.17}, "O1": {"Vzz_1e21_V_per_m2": -6.79, "asymmetry": 0.94, "isotope": "17O", "quadrupole_coupling_size_MHz": 4.2, "highest_NQR_line_MHz": 1.12}, "O2": {"Vzz_1e21_V_per_m2": -4.77, "asymmetry": 0.04, "isotope": "17O", "quadrupole_coupling_size_MHz": 2.95, "highest_NQR_line_MHz": 0.885}}}, "structure": {"cell": {"a": 6.204, "b": 6.528, "c": 8.766}, "sites": [["Bi", "4a", 0, 0, 0], ["Mg", "4c", 0.25, 0.25, 0.25], ["Zn", "4e", 0, 0.25, 0.6345], ["O", "8h", 0, 0.0213, 0.2503], ["O", "8i", 0.2487, 0.25, 0.0103]], "relaxed_in": "r²SCAN", "starting_structure": "a calculated one from the Alexandria database"}, "ground_state": {"method": "r²SCAN", "program": "dft", "energy_above_hull_meV_per_atom": 128, "magnetic_order": "antiferromagnetic"}, "notes_on_the_results": {"notes": ["By Löwdin's projections, Bi's p orbital along the axis of Vzz holds 0.60 electrons, and the two across it 0.57 each on average. These counts move charge from anions to cations, so they compare only between sites with like neighbours, and to about 0.03 electron. In our tests an imbalance of under 0.2 electron followed the gradient poorly.", "Where the asymmetry is near 1, Vzz's sign and axis say little.", "The remaining notes are on the crystal's structure and ground state.", "By the formula's charges, its Bi has a partly filled s shell, so in the real crystal those ions may split into two valences, and have no moments. In our tests the lowest forms of BaBiO₃, SrBiO₃ and BiO₂ had two Bi sites and no moments."]}, "run_times": {"this_property": ["r²SCAN single point with electric field gradients, 2 runs (28 atoms, spin-polarised, 800 eV cutoff): 65 s (150 k-points) and 93 s (280 k-points) on 16 vCPUs (AMD EPYC).", "r²SCAN single point (28 atoms, 256 k-points, spin-polarised): 47 s on 16 vCPUs (AMD EPYC).", "Together these used 55 vCPU-minutes."]}}